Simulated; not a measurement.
{"formula": "Cd4ZnO5", "space_group": "R3m", "property": "band gap", "method": {"name": "HSE06, without phonons or spin–orbit coupling, but for the values that name the coupling", "program": "dft", "known_error": "In our tests on 31 oxides and halides of Zn, Cd, Ga, In, Ge, Sn or Sb, HSE06's gap was nearly always narrower than the measured one, by 0.55 eV on average."}, "notes": ["The change that spin–orbit coupling makes to the gap is from HSE06 made self-consistent with it."], "structure": {"cell": {"a": 3.489, "c": 43.649}, "sites": [["Cd", "3a", 0, 0, 0], ["Cd", "3a", 0, 0, 0.1951], ["Cd", "3a", 0, 0, 0.4025], ["Cd", "3a", 0, 0, 0.5975], ["Zn", "3a", 0, 0, 0.7985], ["O", "3a", 0, 0, 0.0499], ["O", "3a", 0, 0, 0.245], ["O", "3a", 0, 0, 0.4529], ["O", "3a", 0, 0, 0.6475], ["O", "3a", 0, 0, 0.8428]], "relaxed_in": "r²SCAN", "starting_structure": "a calculated one from the Alexandria database"}, "values": {"band_gap_eV": 1.08, "gap_type": "direct", "valence_top_at": "Γ", "conduction_bottom_at": "Γ", "least_direct_gap_eV": 1.08, "band_gap_with_spin_orbit_eV": 1.07, "least_direct_gap_with_spin_orbit_eV": 1.07}, "measured": ["Measured on Cd0.8Zn0.2O (alloy, Fm-3m): optical gap 2.52 eV (film, Optical gap)."], "ground_state": {"method": "r²SCAN", "program": "dft", "energy_above_hull_meV_per_atom": 110, "band_gap_eV": 0.13, "magnetic_order": "none"}, "run_times": {"this_property": ["HSE06 single point (10 atoms, 121 k-points): 60 s on 16 vCPUs (AMD EPYC).", "r²SCAN+SOC single point with band energies (10 atoms, 100 k-points, with a search for the band edges): 51 s on 16 vCPUs (AMD EPYC).", "HSE06+SOC single point (10 atoms, 121 k-points): 4.2 min on 16 vCPUs (AMD EPYC).", "Together these used 96 vCPU-minutes."]}}